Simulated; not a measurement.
{"formula": "La2ZnMoO6", "space_group": "P-1", "property": "band gap", "method": {"name": "HSE06, without phonons or spin–orbit coupling", "program": "dft", "known_error": "In our one test on a magnet of a 4d or 5d metal HSE06's gap was about 2 eV wider than the measured one, and in 44 magnetic insulators of 3d metals it missed by 0.7 eV on average."}, "notes": ["Whether the gap is direct is judged in the zone of the magnetic cell, which is twice as large as the crystal's primitive cell and folds its bands.", "An atomic sphere holds only a third to three quarters of a 4d or 5d ion's spin.", "The remaining notes are on the crystal's structure and ground state.", "The gap in r²SCAN+U may be too narrow, but a U on Mo or W can also open a gap in a crystal that is really a metal.", "r²SCAN+U can choose the wrong magnetic order, or give one to a crystal that really has none."], "caution": "Some of these results are doubtful; see the notes after them.", "structure": {"cell": {"a": 5.607, "b": 5.625, "c": 5.632, "alpha": 61.05, "beta": 61.48, "gamma": 60.42}, "sites": [["La", "2i", 0.2479, 0.2626, 0.2338], ["Zn", "1a", 0, 0, 0], ["Mo", "1h", 0.5, 0.5, 0.5], ["O", "2i", 0.1852, 0.3127, 0.8015], ["O", "2i", 0.2531, 0.8403, 0.6439], ["O", "2i", 0.3212, 0.6967, 0.1882]], "relaxed_in": "r²SCAN+U (U = 2.7 eV on Mo)", "starting_structure": "a calculated one from the Alexandria database"}, "values": {"band_gap_eV": 1.87, "gap_type": "indirect", "least_direct_gap_eV": 1.93, "sizes_of_the_largest_moments_within_atomic_spheres_μB": {"Mo": 1.04}}, "ground_state": {"method": "r²SCAN+U", "program": "dft", "energy_above_hull_meV_per_atom": 27, "band_gap_eV": 1.63, "magnetic_order": "antiferromagnetic"}, "notes_on_the_results": {"notes": ["HSE06 can hold up moments and open a false gap in a compound of a 4d or 5d metal that is really a metal, as many ruthenates and molybdates are."]}, "run_times": {"this_property": ["HSE06 single point with band energies, 2 runs (20 atoms, 32 k-points, bands at 4 k-points, spin-polarised): 70 to 71 s each on 16 vCPUs (AMD EPYC).", "PBEsol+U single point, 2 runs (20 atoms, 12 k-points, spin-polarised): 11 to 12 s each on 4 vCPUs (AMD EPYC).", "PBEsol+U search for the lowest filling of the orbitals (20 atoms, 12 k-points, spin-polarised, light settings): 67 s on 4 vCPUs (AMD EPYC).", "Together these used 44 vCPU-minutes."]}}